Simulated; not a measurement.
{"formula": "MnRh2Pt3", "space_group": "C2/c", "property": "relaxed structure and formation energy", "method": {"name": "r²SCAN", "program": "dft", "known_error": "On magnetic metals in our tests, it missed measured formation enthalpies by 0.08 eV per atom and volumes by 2% on average. Its competing phases and elements may have used any of our builds. Put on one zero, their energies agreed within 0.13 meV per atom in nine of ten, but about one magnetic run in fifty ended in another state."}, "notes": ["A learned potential took the relaxation's first steps, and DFT finished it. No distortion of lower symmetry was looked for, except any that an order of spins or orbitals brings, so the crystal may be unstable against one.", "The values with spin–orbit coupling rest on a further run, with no atom moved and the spins started along c. All the others leave it out.", "The hull is built from a list of measured and predicted phases of these elements, in the same method. Most of those were relaxed by a learned potential and then loosely by DFT, which in a few left the potential's cell as it was.", "In our tests the cohesive energies of 22 transition metals missed by 0.4 eV per atom on average, and a compound carries its elements' errors in proportion.", "The states at the Fermi level are averaged over about 0.1 eV.", "A label such as Pt1 counts that element's sites, in the structure's order.", "The formation energy is relative to antiferromagnetic δ-Mn (lower in r²SCAN than its usual form), fcc Rh and fcc Pt.", "Our list of phases has no other structure of this formula, so none was compared.", "r²SCAN can give a metal moments that are too large, or that the real one lacks, and can choose the wrong order."], "values": {"formation_energy_eV_per_atom": -0.283, "energy_above_hull_meV_per_atom": 60, "cohesive_energy_eV_per_atom": 5.47, "band_gap_eV": 0.0, "states_at_fermi_level_per_eV_per_atom": 1.05, "unenhanced_sommerfeld_coefficient_mJ_per_K2_per_mol_of_atoms": 2.47, "density_g_per_cm3": 16.08, "volume_Å3_per_atom": 14.56, "magnetic_order": "antiferromagnetic", "kind_of_order_is_decided_in_this_method": true, "net_moment_μB_per_formula_unit": 0.0, "formation_energy_with_spin_orbit_eV_per_atom": -0.277, "band_gap_with_spin_orbit_eV": 0.0, "states_at_fermi_level_with_spin_orbit_per_eV_per_atom": 1.05, "dimensions_of_bonding": 3, "is_polar": false, "nearest_neighbours_Å": {"Mn–Pt": 2.7, "Pt–Pt": 2.7, "Rh–Pt": 2.71}, "neighbours": {"Mn": "8 Pt at 2.70 to 2.74 Å, 2 Rh at 2.74 Å and 2 Mn at 2.79 Å [cuboctahedron]", "Rh": "8 Pt at 2.71 to 2.78 Å, 3 Rh (2 at 2.72 and 1 at 2.77 Å) and 1 Mn at 2.74 Å [cuboctahedron]", "Pt1": "4 Pt (2 at 2.70 and 2 at 2.79 Å), 4 Mn (2 at 2.70 and 2 at 2.73 Å) and 4 Rh (2 at 2.71 and 2 at 2.76 Å) [cuboctahedron]", "Pt2": "4 Pt (1 at 2.70, 2 at 2.74 and 1 at 2.81 Å), 2 Mn at 2.71 and 2.74 Å and 6 Rh at 2.72 to 2.78 Å [cuboctahedron]"}, "lowest_mixture_of_other_formulas": [{"formula": "MnPt3", "space_group": "Pm-3m", "share_of_atoms": 0.667, "formation_energy_eV_per_atom": -0.515, "structure_is_from": "the Materials Project"}, {"formula": "Rh", "share_of_atoms": 0.333}], "energy_above_that_mixture_meV_per_atom": 60}, "structure": {"cell": {"a": 13.436, "b": 5.464, "c": 4.761, "beta": 90.5}, "sites": [["Mn", "4e", 0, 0.1325, 0.25], ["Rh", "8f", 0.166, 0.379, 0.0787], ["Pt", "4e", 0, 0.6328, 0.25], ["Pt", "8f", 0.1641, 0.1241, 0.5837]], "relaxed_in": "r²SCAN", "before_relaxation": {"source": "a calculated one from the Alexandria database", "space_group": "C2/c", "cell": {"a": 13.491, "b": 5.503, "c": 4.813, "beta": 90.6}, "sites": [["Mn", "4e", 0, 0.139, 0.25], ["Rh", "8f", 0.166, 0.3786, 0.0786], ["Pt", "4e", 0, 0.6357, 0.25], ["Pt", "8f", 0.1631, 0.1219, 0.5805]]}}, "run_times": {"relaxation_and_ground_state": ["The learned potential PET-OMat, first guess at the structure, which DFT may not use (12 atoms): 11 s on 4 vCPUs (AMD EPYC).", "r²SCAN single point (12 atoms, 60 k-points, spin-polarised): 20 s on 4 vCPUs (Intel Xeon).", "r²SCAN single point, 17 runs (spin-polarised): from 12 s (12 atoms, 192 k-points, light settings) to 2.2 min (24 atoms, 288 k-points) on 16 vCPUs (Intel Xeon), summing to 12 min.", "r²SCAN relaxation, 3 runs (spin-polarised): from 31 s (12 atoms, 216 k-points, 5 steps) to 64 s (24 atoms, 120 k-points, 5 steps) on 16 vCPUs (Intel Xeon), summing to 2.4 min.", "r²SCAN single point with band energies, 2 runs (24 atoms, 288 k-points, bands at 177 k-points, spin-polarised): 3.0 to 3.1 min each on 16 vCPUs (Intel Xeon).", "r²SCAN single point with density of states (24 atoms, 64 k-points, 512-point k-mesh for the density of states, spin-polarised): 3.6 min on 16 vCPUs (Intel Xeon).", "r²SCAN+SOC single point with density of states (24 atoms, 64 k-points, 512-point k-mesh for the density of states): 7.3 min on 16 vCPUs (Intel Xeon).", "Together these used 8.4 vCPU-hours."]}}